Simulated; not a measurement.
{"formula": "HgCdTe2", "space_group": "Pmn2_1", "property": "doping limits", "method": {"name": "r²SCAN+rVV10 supercells of the charged native defects, at one k-point, corrected for their size, and set against HSE06's band edges", "program": "VASP 6.6.1, with our DFT code for the band edges and the permittivity, and pydefect 0.10.1 for the correction", "known_error": "Where two crystals' limits differed by 0.75 eV or more, the one with the lower value had reached the higher measured carrier density in 26 of 26 p-type pairs, mostly against three oxides, and 36 of 47 n-type ones, and in wide gaps the limits can be too hopeful by 0.7 eV or more."}, "notes": ["A limit is the Fermi level at which the first of these native defects costs nothing, and says nothing of whether a dopant dissolves or is shallow.", "The remaining notes are on the crystal's structure and ground state.", "The ground state's two gaps alone don't show whether spin–orbit coupling has inverted the bands.", "With spin–orbit coupling a gap in r²SCAN+rVV10 is usually too narrow, unless the bands are inverted, so it needn't be nearer the real one than the gap without."], "caution": "Some of these results are doubtful; see the notes after them.", "structure": {"cell": {"a": 4.604, "b": 7.965, "c": 7.568}, "sites": [["Hg", "2a", 0, 0.0829, 0], ["Cd", "2a", 0, 0.4177, 0.4997], ["Te", "2a", 0, 0.0841, 0.3739], ["Te", "2a", 0, 0.4173, 0.8729]], "relaxed_in": "r²SCAN+rVV10", "starting_structure": "a calculated one from the Alexandria database"}, "values": {"host_band_gap_eV": 0.72, "p_type_limit_above_valence_band_eV": -0.43, "n_type_limit_below_conduction_band_eV": -0.34, "growth_for_these_limits": "the best for each doping"}, "ground_state": {"method": "r²SCAN+rVV10", "program": "our DFT code", "energy_above_hull_meV_per_atom": 9, "magnetic_order": "none"}, "notes_on_the_results": {"notes": ["The limits are from vacancies of Hg, Cd and Te; interstitial Hg, Cd and Te; the antisites Te on Hg, Te on Cd, Hg on Te and Cd on Te. Net charges are in brackets, with any spin. With its electrons paired, each is taken at its usual charges, or, if it has none, at growing charges of both signs, up to one that is too great for it, and beyond 4 only as far as its ions' full charges lead. Unpaired electrons are tried where one of those states has a level for them. A listed state needn't be the defect's stable one anywhere in the gap, and at a high charge may include carriers that the host traps beside it. The supercell has 48 atoms, and its images lie 11.0 Å apart. There, at one mean-value k-point, away from Γ, VASP relaxed 67 defect structures with PBEsol, and then, with r²SCAN+rVV10, each defect's best at each charge that it held. A relaxation stops, often at its first step in the second functional, once it is predicted to gain under 4 meV more in the first or 8 meV in the second, and that gain is counted. One that runs out of steps may have up to 50 meV left. The size correction (after Kumagai and Oba) uses a static permittivity of 13.5 to 14.5 by axis, from our DFT code's perturbation theory with r²SCAN. That functional gives this crystal a direct gap of only 0.34 eV, so the permittivity is a rough one, from a coarse k-mesh that avoids the points of high symmetry.", "Aligned by the mean electrostatic potential, HSE06's valence-band top lies 0.21 eV below r²SCAN+rVV10's, and its conduction-band bottom 0.21 eV above r²SCAN+rVV10's, whose gap is 0.30 eV with the supercell's settings. These values leave out spin–orbit coupling, which narrows the ground state's gap by 0.23 eV. The chemical potentials are bounded by the crystal's competing phases, calculated in our DFT code with r²SCAN+rVV10 at 0 K. Any lower form of its own formula is ignored. These energies put the crystal 9 meV per atom above its competing phases of other formulas, which is within the functional's error, so it is taken as level with them, which narrows the chemical potentials' range or fixes them.", "p-type limit: −0.43 eV, counted from the valence-band top into the gap, and so inside the band. Only with the Fermi level there would interstitial Hg (2+) cost nothing. This is with chemical potentials, counted from the elements at 0 K, of −0.32 eV for Hg, −1.03 eV for Cd and 0.00 eV for Te, in equilibrium with elemental Te, solid CdTe from the Materials Project and solid HgTe from the Materials Project.", "In that growth, with the Fermi level at the valence-band top, the formation energies, in the order in which the donors would pin it, are 0.86 eV for interstitial Hg (2+), 0.96 eV for interstitial Cd (2+), 0.97 eV for Hg on Te (2+), 1.05 eV for Te on Hg (2+), 1.05 eV for Te on Cd (2+), 1.05 eV for the Te vacancy (2+), 2.12 eV for Cd on Te (2+), 1.09 eV for Te on Hg (+, spin 1/2), 1.11 eV for Te on Cd (+, spin 1/2), 1.54 eV for interstitial Hg (+, spin 1/2), 1.56 eV for interstitial Cd (+, spin 1/2), 1.72 eV for Hg on Te (+, spin 1/2), 2.41 eV for the Te vacancy (+, spin 1/2) and 2.65 eV for Cd on Te (+, spin 1/2). Interstitial Hg (2+) has 3 Te at 2.78 to 2.81 Å, 2 Hg at 3.07 Å and 1 Cd at 3.08 Å.", "n-type limit: −0.34 eV, counted from the conduction-band bottom into the gap, and so inside the band. Only with the Fermi level there would the Hg vacancy (2−) and the Cd vacancy (2−) cost nothing. This is with chemical potentials, counted from the elements at 0 K, of 0.00 eV for Hg, −0.71 eV for Cd and −0.32 eV for Te, in equilibrium with elemental Hg, solid CdTe from the Materials Project and solid HgTe from the Materials Project.", "In that growth, with the Fermi level at the conduction-band bottom, the formation energies, in the order in which the acceptors would pin it, are 0.69 eV for the Hg vacancy (2−), 0.70 eV for the Cd vacancy (2−), 1.52 eV for the Te vacancy (2−), 3.82 eV for Cd on Te (4−), 1.97 eV for Hg on Te (2−), 3.28 eV for Cd on Te (3−, spin 1/2), 1.26 eV for the Hg vacancy (−, spin 1/2), 1.28 eV for the Cd vacancy (−, spin 1/2), 2.68 eV for Cd on Te (2−), 5.77 eV for Hg on Te (4−), 4.35 eV for Hg on Te (3−, spin 1/2), 1.62 eV for the Te vacancy (−, spin 1/2), 1.67 eV for Hg on Te (−, spin 1/2), 3.58 eV for interstitial Te (2−), 2.44 eV for Cd on Te (−, spin 1/2) and 3.03 eV for interstitial Te (−, spin 1/2). Where a defect costs more at a greater charge, by these energies it never takes that charge with the Fermi level in the gap. For a lower form of Hg on Te (4−) there is only a rough estimate from PBEsol, by which it would pin the Fermi level later. Around the Hg vacancy (2−), its 4 nearest Te (at first 2.83 Å away) move about 0.3 Å inwards.", "Te on Hg (4+), Te on Hg (3+), Te on Cd (4+), Te on Cd (3+), Hg on Te (4+), Hg on Te (3+), Cd on Te (4+) and Cd on Te (3+) are left out, since each doesn't hold that charge here, and takes electrons from the valence band or from distant atoms. Whether a defect holds a charge was tested only in PBEsol or r²SCAN, so a state that is left out might be held with the Fermi level between r²SCAN's band edge and HSE06's. The p-type limit lies beyond r²SCAN's own band edge, so such a state could pin the Fermi level sooner. A hole or an electron in a wide orbital that is made of a band's own states is taken to move with that band's edge from r²SCAN to HSE06. The formation energies above include that change, which is 0.21 eV for the Te vacancy (+, spin 1/2), 0.21 eV for the Hg vacancy (−, spin 1/2), 0.21 eV for the Cd vacancy (−, spin 1/2), 0.85 eV for Hg on Te (4−) and 0.43 eV for Hg on Te (3−, spin 1/2).", "Another form of this crystal is 5 meV per atom lower, so this one may be unstable to a distortion that this supercell can't hold.", "The remaining notes are on the crystal's structure and ground state.", "In r²SCAN+rVV10, a gap as narrow as this crystal's is often half the real one, or less."]}, "run_times": {"this_property": ["Our DFT code, r²SCAN single point, 2 runs (8 atoms): 10 s (45 k-points) and 20 s (144 k-points) on 4 vCPUs.", "Our DFT code, r²SCAN single point with band energies (8 atoms, 90 k-points, bands at 111 k-points): 14 s on 16 vCPUs (AMD EPYC).", "Our DFT code, r²SCAN single point with band energies, 2 runs (8 atoms, 90 k-points, bands at 4 k-points): 15 to 18 s each on 4 vCPUs (AMD EPYC).", "Our DFT code, HSE06 single point (8 atoms, 54 k-points): 1.8 min on 16 vCPUs (AMD EPYC).", "Our DFT code, r²SCAN single point with band energies (8 atoms, 72 k-points, bands at 4 k-points): 15 s on 4 vCPUs (AMD EPYC).", "Our DFT code, r²SCAN DFPT permittivity and Born charges with their ground state (8 atoms, 45 k-points): 3.0 min on 16 vCPUs (AMD EPYC).", "Our DFT code, r²SCAN DFPT Γ-point phonons with their ground state (8 atoms, 45 k-points): 15 min on 16 vCPUs (AMD EPYC).", "pydefect, finite-size charge corrections, 97 runs: 1 to 4 s each on 4 vCPUs, summing to 4.0 min.", "Its runs, timed or not, include those on the perfect crystal, and any on an element, but not those behind its hull of competing phases."]}}